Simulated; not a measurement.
{"formula": "Th(SO4)(TeO3)", "space_group": "P2_1/c", "property": "orbital make-up of the electronic states", "method": {"name": "r²SCAN+rVV10, with Löwdin's projections of the states", "program": "our DFT code", "known_error": "In our tests on 61 crystals, our DFT code and VASP agreed within 0.05 eV on a centre and 1 point on a share nine times in ten, but another choice of orbitals often changes a share by 10 to 60% of itself, and typically moves a centre by 0.1 eV, or by 0.3 for an early metal's d and 0.7 for a metal's p."}, "notes": ["Our DFT code projects the states on free atoms' orbitals, made orthogonal by Löwdin's method, and our own script averages over energy, so counts and shares are approximate.", "A shell's centre is the mean energy of the middle 80% of its filled states, over all its element's atoms, and its marks are the means around their 10% and 90% points. Its count includes its share of the bonds, so a formally empty shell has one too.", "What a shell has below the lowest energy that is counted, as in the 2s bands of N, O and F, is left out, so its count can be short.", "Energies are from the valence-band top, and states are counted down to −12 eV, or −17 for Te 5s. A shell may have gaps between its marks, so its centre is a mean and needn't be a level. Weight in a distant band can pull a mark far out, and the centre too.", "The shares of the highest filled and the lowest empty state are means over any states that are degenerate with them. Those within 0.3 eV can differ, since a flatter band nearby can outweigh that state.", "In reality the 5f states of Th are much changed by spin–orbit coupling and by correlation, which are left out, so their figures are only a rough guide.", "The rest of the states lies in shells that aren't named, such as most elements' outer s, or in no orbital, as between the atoms. Most metals' empty p shells aren't projected on, so their neighbours' counts and shares take in part of that weight.", "The d shell of Th is wide enough to take in part of the neighbours' states, so its weight in the filled states can be too high.", "The f shell of Th is empty in the free atom, so its count is mixed in from other states, and its weight in the filled states depends much on the projection.", "r²SCAN puts the empty f levels of Th too low, so their share of the lowest empty states can be too high.", "These states are calculated without spin–orbit coupling, which would split Te 5p, Th 5f and Th 6d.", "The remaining notes are on the crystal's structure and ground state.", "The gap in r²SCAN+rVV10 is typically 20 to 30% too narrow, by our tests."], "values": {"filled_shells": {"Th 6d": {"electrons_per_atom": 1.3, "centre_eV": -3.43, "lower_mark_eV": -7.3, "upper_mark_eV": -1.0}, "Th 5f": {"electrons_per_atom": 0.6, "centre_eV": -2.01, "lower_mark_eV": -5.4, "upper_mark_eV": -0.5}, "Te 5s": {"electrons_per_atom": 1.4, "centre_eV": -7.47, "lower_mark_eV": -10.8, "upper_mark_eV": -0.8}, "Te 5p": {"electrons_per_atom": 1.8, "centre_eV": -3.56, "lower_mark_eV": -5.6, "upper_mark_eV": -0.8}, "S 3p": {"electrons_per_atom": 1.2, "centre_eV": -6.22, "lower_mark_eV": -6.8, "upper_mark_eV": -3.8}, "O 2p": {"electrons_per_atom": 4.8, "centre_eV": -2.45, "lower_mark_eV": -6.3, "upper_mark_eV": -0.5}}, "shares_within_0.3_eV_of_the_valence_band_top_percent": {"O 2p": 85, "Te 5p": 5, "Te 5s": 5, "Th 5f": 1, "Th 6d": 1, "the rest": 3}, "shares_within_0.3_eV_of_the_conduction_band_bottom_percent": {"Te 5p": 53, "O 2p": 14, "Th 5f": 14, "Th 6d": 6, "S 3p": 1, "the rest": 12}, "shares_of_the_highest_filled_state_percent": {"O 2p": 81, "Te 5p": 8, "Te 5s": 7, "Th 6d": 1, "Th 5f": 1, "the rest": 3}, "shares_of_the_lowest_empty_state_percent": {"Te 5p": 53, "O 2p": 14, "Th 5f": 12, "Th 6d": 6, "S 3p": 1, "the rest": 14}}, "structure": {"cell": {"a": 7.453, "b": 13.799, "c": 5.649, "beta": 109.7}, "sites": [["Th", "4e", 0.0887, 0.1329, 0.4186], ["Te", "4e", 0.2424, 0.6266, 0.7728], ["S", "4e", 0.391, 0.1373, 0.1073], ["O", "4e", 0.0695, 0.7197, 0.8234], ["O", "4e", 0.0882, 0.585, 0.4598], ["O", "4e", 0.1386, 0.5412, 0.956], ["O", "4e", 0.2611, 0.218, 0.1331], ["O", "4e", 0.3217, 0.0977, 0.8508], ["O", "4e", 0.3705, 0.0646, 0.2922], ["O", "4e", 0.4144, 0.6728, 0.3246]], "relaxed_in": "r²SCAN+rVV10", "starting_structure": "a measured one from the Crystallography Open Database"}, "ground_state": {"method": "r²SCAN+rVV10", "program": "our DFT code", "energy_above_hull_meV_per_atom": 0, "magnetic_order": "none"}, "run_times": {"this_property": ["Our DFT code, r²SCAN+rVV10 single point with density of states (40 atoms, 60 k-points, 352-point k-mesh for the density of states): 2.1 min on 16 vCPUs (AMD EPYC)."]}}